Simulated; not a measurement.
{"formula": "Ba2MgZn4Sn3", "space_group": "P-4m2", "property": "electric field gradients and quadrupole couplings", "method": {"name": "r²SCAN", "program": "dft", "known_error": "In our tests on 74 crystals, 83 quadrupole couplings of various elements lay typically 10% from the measured ones, and within 25% four times in five, though small ones can be far off."}, "notes": ["The gradients are for atoms at rest. Vzz is the tensor's principal value of largest size. A coupling is the size of eQVzz/h, for the isotope's tabulated quadrupole moment Q (Stone, IAEA, INDC(NDS)-0833, 2021). A site's number counts its element's sites in the structure's order.", "Spin–orbit coupling is left out, which can move the gradients at and beside Sn. In our tests it moved some heavy elements' by next to nothing, and Bi's in Bi₂Se₃ by over half."], "caution": "Some of these results are doubtful; see the notes after them.", "values": {"sites": {"Ba": {"Vzz_1e21_V_per_m2": 4.8, "asymmetry": 0.88, "isotope": "137Ba", "quadrupole_coupling_size_MHz": 27.4, "highest_NQR_line_MHz": 15.4}, "Mg": {"Vzz_1e21_V_per_m2": -1.36, "asymmetry": 0.0, "isotope": "25Mg", "quadrupole_coupling_size_MHz": 6.55, "highest_NQR_line_MHz": 1.96}, "Zn1": {"Vzz_1e21_V_per_m2": -2.55, "asymmetry": 0.0, "Vzz_axis": "along c", "isotope": "67Zn", "quadrupole_coupling_size_MHz": 7.51, "highest_NQR_line_MHz": 2.25}, "Zn2": {"Vzz_1e21_V_per_m2": -2.82, "asymmetry": 0.0, "Vzz_axis": "along c", "isotope": "67Zn", "quadrupole_coupling_size_MHz": 8.33, "highest_NQR_line_MHz": 2.5}, "Zn3": {"Vzz_1e21_V_per_m2": -1.1, "asymmetry": 0.57, "Vzz_axis": "along c (towards a neighbouring Sn)", "isotope": "67Zn", "quadrupole_coupling_size_MHz": 3.23, "highest_NQR_line_MHz": 0.918}, "Sn1": {"Vzz_1e21_V_per_m2": -6.94, "asymmetry": 0.0}, "Sn2": {"Vzz_1e21_V_per_m2": 3.79, "asymmetry": 0.12}}}, "structure": {"cell": {"a": 4.66, "c": 11.625}, "sites": [["Ba", "2g", 0, 0.5, 0.2616], ["Mg", "1a", 0, 0, 0], ["Zn", "1c", 0.5, 0.5, 0.5], ["Zn", "1d", 0, 0, 0.5], ["Zn", "2g", 0, 0.5, 0.8633], ["Sn", "1b", 0.5, 0.5, 0], ["Sn", "2g", 0, 0.5, 0.6289]], "relaxed_in": "r²SCAN", "starting_structure": "a calculated one from the Alexandria database"}, "ground_state": {"method": "r²SCAN", "program": "dft", "energy_above_hull_meV_per_atom": 53, "magnetic_order": "none"}, "notes_on_the_results": {"notes": ["At Ba, Mg, Sn1 and Sn2, a coarser mesh of k-points may change the gradient by up to a quarter, or by 0.04 × 10²¹ V/m² where it is small.", "Where the asymmetry is near 1, Vzz's sign and axis say little."]}, "run_times": {"this_property": ["r²SCAN single point with electric field gradients (10 atoms, 1,568 k-points): 24 s on 16 vCPUs (AMD EPYC).", "r²SCAN single point with electric field gradients (10 atoms, 726 k-points): 44 s on 4 vCPUs (AMD EPYC).", "Together these used 9.3 vCPU-minutes."]}}